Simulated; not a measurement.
{"formula": "BaPdTe", "space_group": "P-6m2", "property": "relaxed structure and formation energy", "method": {"name": "r²SCAN+rVV10", "program": "dft"}, "notes": ["A learned potential took the relaxation's first steps, and DFT finished it. No distortion of lower symmetry was looked for, except any that an order of spins or orbitals brings, so the crystal may be unstable against one.", "The values with spin–orbit coupling rest on a further run, with no atom moved. All the others leave it out.", "The hull is built from a list of measured and predicted phases of these elements, in the same method. Most of those were relaxed by a learned potential and then loosely by DFT, which in a few left the potential's cell as it was.", "In our tests the cohesive energies of 22 transition metals missed by 0.4 eV per atom on average, and a compound carries its elements' errors in proportion.", "A label such as Ba1 counts that element's sites, in the structure's order.", "The formation energy is relative to bcc Ba, fcc Pd (ferromagnetic in r²SCAN+rVV10, unlike the real metal; the moments lower that metal by about 10 meV per Pd atom) and trigonal Te.", "Without spin–orbit coupling, a narrow gap in r²SCAN+rVV10 of a compound of Sb, Te, Hg or Tl can be too wide as well as too narrow."], "caution": "Some of these results are doubtful; see the notes after them.", "structure": {"cell": {"a": 4.702, "c": 13.558}, "sites": [["Ba", "1a", 0, 0, 0], ["Ba", "2g", 0, 0, 0.3336], ["Pd", "1d", "1/3", "2/3", 0.5], ["Pd", "2i", "2/3", "1/3", 0.165], ["Te", "1f", "2/3", "1/3", 0.5], ["Te", "2h", "1/3", "2/3", 0.1684]], "relaxed_in": "r²SCAN+rVV10", "before_relaxation": {"source": "a calculated one from the Alexandria database", "space_group": "P-6m2", "cell": {"a": 4.748, "c": 13.845}, "sites": [["Ba", "1a", 0, 0, 0], ["Ba", "2g", 0, 0, 0.3335], ["Pd", "1d", "1/3", "2/3", 0.5], ["Pd", "2i", "2/3", "1/3", 0.1652], ["Te", "1f", "2/3", "1/3", 0.5], ["Te", "2h", "1/3", "2/3", 0.1679]]}}, "values": {"formation_energy_eV_per_atom": -1.359, "energy_above_hull_meV_per_atom": 50, "cohesive_energy_eV_per_atom": 4.42, "band_gap_eV": 0.21, "gap_is_direct": false, "least_direct_gap_eV": 0.33, "density_g_per_cm3": 7.12, "volume_Å3_per_atom": 28.85, "magnetic_order": "none", "formation_energy_with_spin_orbit_eV_per_atom": -1.35, "band_gap_with_spin_orbit_eV": 0.14, "least_direct_gap_with_spin_orbit_eV": 0.27, "dimensions_of_bonding": 3, "is_polar": false, "nearest_neighbours_Å": {"Pd–Te": 2.71, "Ba–Pd": 3.52, "Ba–Te": 3.52}, "neighbours": {"Ba1": "6 Pd at 3.52 Å and 6 Te at 3.55 Å [BaTe₆ trigonal prism]", "Ba2": "6 Te (3 at 3.52 and 3 at 3.53 Å) and 6 Pd (3 at 3.53 and 3 at 3.55 Å) [BaTe₆ octahedron, angles 84 to 96°]", "Pd1": "3 Te at 2.71 Å [PdTe₃ trigonal plane]", "Pd2": "3 Te at 2.72 Å and 6 Ba (3 at 3.52 and 3 at 3.55 Å) [PdTe₃ trigonal plane]", "Te1": "3 Pd at 2.71 Å and 6 Ba at 3.53 Å", "Te2": "3 Pd at 2.72 Å and 6 Ba (3 at 3.52 and 3 at 3.55 Å)"}, "lowest_mixture_of_other_formulas": [{"formula": "BaTe", "space_group": "Fm-3m", "share_of_atoms": 0.667, "formation_energy_eV_per_atom": -2.114, "structure_is_from": "the Materials Project"}, {"formula": "Pd", "share_of_atoms": 0.333}], "energy_above_that_mixture_meV_per_atom": 50}, "notes_on_the_results": {"notes": ["With a gap as narrow as this crystal's, r²SCAN+rVV10 can put the wrong valley lowest, as it does in Ge.", "Through its 6 Te, each Ba shares faces with 2 Ba, edges with 6 Ba and 6 Pd, and corners with 12 Ba (Ba–Te–Ba 135°) and 6 Pd. Through its 3 Te, each Pd shares edges with 6 Ba, and corners with 6 Ba and 6 Pd (Pd–Te–Pd 120°).", "Another structure of this formula, one from Alexandria in space group P6_3/mmc, lies 2 meV per atom below the crystal, which counts as a tie, and has nearly the same volume.", "No moments survive from a start with parallel spins.", "The band gap is indirect, from A to Γ. At their nearest, the two edges' k-points lie 0.23 Å⁻¹ apart. The least direct gap lies at a point near k = (0, 0, 0.25). Here k is in the reciprocal axes of the conventional cell.", "Spin–orbit coupling changes the gap by at most a third, and on average narrows the direct gaps by under a third of the least one, so the bands are taken not to be inverted by it."], "on_the_method": {"known_error": "On compounds with a large volume per atom in our tests, it missed measured formation enthalpies by 0.06 eV per atom and volumes by 1.7% on average. Its competing phases and elements may have used any of our builds. Put on one zero, their energies agreed within 0.13 meV per atom in nine of ten, but about one magnetic run in fifty ended in another state."}}, "run_times": {"relaxation_and_ground_state": ["The learned potential PET-MAD, first guess at the structure, which DFT may not use (9 atoms): 8 s on 4 vCPUs (AMD EPYC).", "r²SCAN+rVV10 single point, 6 runs (9 atoms): from 15 s (54 k-points, light settings) to 30 s (256 k-points) on 4 vCPUs (Intel Xeon), summing to 2.2 min.", "r²SCAN+rVV10 relaxation (9 atoms, 108 k-points, 5 steps): 35 s on 4 vCPUs (Intel Xeon).", "r²SCAN+rVV10 single point with band energies (9 atoms, 147 k-points, bands at 58 k-points): 14 s on 16 vCPUs (Intel Xeon).", "r²SCAN+rVV10 single point with band energies (9 atoms, 147 k-points, bands at 12 k-points): 26 s on 4 vCPUs (Intel Xeon).", "r²SCAN+rVV10+SOC single point with band energies, 2 runs (9 atoms, 54 k-points): 9 s (bands at 7 k-points) and 39 s (with a search for the band edges over many further k-points) on 16 vCPUs.", "Together these used 30 vCPU-minutes."]}}